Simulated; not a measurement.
{"material": "amorphous Hf₅₀Nb₃₇Ta₁₃ oxide", "nominal_atomic_percent": {"Hf": 15.38, "Nb": 11.38, "O": 69.23, "Ta": 4.0}, "how_its_cells_were_made": "The learned potential PET-MAD-S 1.6 cooled 6 melts of about 104 atoms (starting temperature 4200 to 4500 K) at 92 to 290 K/ps, with its pressure corrected to DFT's, to 45% of their starting temperature, and then to 300 K in a few ps. VASP, in r²SCAN+rVV10 without spin, then relaxed each glass's atoms and volume at 0 K. Springs kept the hot anions from pairing. So fast a quench leaves more disorder than a real glass has, and the composition may really crystallise or unmix.", "cell": "Number 5 of 6. One cell's values scatter about the glass's.", "atoms_in_the_cell": {"Hf": 16, "Nb": 12, "O": 72, "Ta": 4}, "structure": {"method": "A learned potential's quench, last relaxed in r²SCAN+rVV10 by our DFT code.", "cubic_cell_side_angstrom": 11.564, "positions_angstrom": {"Hf": [[4.03, 7.78, 7.5], [8.72, 2.41, 8.17], [10.76, 5.63, 9.35], [0.91, 0.53, 0.58], [1.42, 8.64, 1.74], [9.92, 6.64, 0.9], [8.09, 7.84, 9.72], [3.71, 9.21, 11.19], [11.13, 11.46, 3.58], [4.83, 9.26, 3.11], [9.83, 9.41, 6.9], [10.77, 3.18, 2.88], [8.19, 9.11, 3.22], [0.97, 9.14, 9.39], [2.56, 3.1, 3.02], [8.03, 4.34, 1.7]], "Nb": [[0.59, 2.17, 8.81], [2.1, 1.39, 5.9], [10.17, 10.03, 0.54], [8.52, 0.39, 5.26], [7.35, 4.63, 10.06], [1.64, 5.17, 0.59], [6.69, 9.12, 6.3], [2.52, 6.64, 4.11], [6.48, 11.35, 10.3], [4.47, 6.29, 10.22], [3.76, 11.26, 8.09], [5.12, 3.46, 0.95]], "O": [[2.77, 6.94, 6.03], [4.8, 9.81, 7.52], [10.14, 0.54, 0.18], [9.07, 2.59, 1.66], [2.7, 5.58, 10.66], [4.12, 7.45, 3.78], [4.59, 7.42, 0.15], [4.57, 11.21, 2.75], [0.44, 7.19, 8.84], [2.01, 8.54, 7.64], [7.02, 3.52, 8.67], [9.99, 4.13, 4.52], [8.2, 5.66, 0.24], [3.36, 9.06, 1.71], [9.89, 7.25, 10.46], [9.92, 3.51, 7.09], [3.19, 2.35, 4.83], [5.98, 7.56, 6.94], [0.9, 3.8, 1.79], [1.78, 6.53, 1.8], [11.46, 1.35, 2.23], [5.18, 0.5, 9.02], [7.37, 0.43, 0.41], [0.9, 2.78, 6.78], [4.05, 6.01, 8.37], [7.91, 1.63, 6.5], [0.35, 3.93, 9.28], [10.06, 10.65, 5.24], [0.83, 5.74, 5.26], [4.53, 2.29, 2.39], [2.71, 10.33, 9.38], [8.9, 7.52, 2.36], [0.59, 10.5, 2.04], [7.48, 11.14, 4.06], [3.49, 0.11, 6.25], [11.22, 5.56, 7.3], [6.15, 4.41, 2.25], [9.96, 4.97, 2.07], [5.36, 4.62, 10.83], [10.53, 1.37, 8.55], [6.54, 6.52, 9.81], [0.1, 10.37, 10.95], [1.39, 8.13, 3.67], [6.9, 9.7, 9.67], [5.12, 10.72, 0.0], [1.1, 1.66, 10.54], [2.36, 1.45, 1.71], [3.31, 4.09, 1.1], [4.98, 1.78, 11.56], [8.74, 5.59, 9.09], [9.11, 3.22, 10.22], [1.04, 0.26, 4.88], [11.03, 9.9, 8.31], [8.55, 8.25, 7.9], [7.95, 0.97, 9.65], [5.47, 9.53, 5.01], [2.7, 11.12, 0.3], [9.61, 10.37, 2.4], [11.17, 8.15, 6.07], [4.18, 8.19, 9.48], [9.79, 1.38, 4.16], [1.83, 8.46, 11.19], [2.99, 4.91, 3.63], [8.01, 10.57, 6.79], [8.1, 8.51, 5.15], [11.49, 5.53, 11.38], [0.75, 3.11, 4.28], [2.16, 1.13, 8.01], [8.76, 9.28, 11.29], [11.05, 8.34, 1.06], [7.16, 3.25, 0.16], [6.51, 8.95, 2.28]], "Ta": [[4.07, 0.59, 1.26], [11.28, 4.14, 5.84], [8.67, 1.7, 11.46], [0.86, 7.07, 6.82]]}}, "density": {"method": "The volume that VASP's r²SCAN+rVV10 gave after the learned potential's quench.", "known_error": "It was 4% from the measured density (root mean square) in 45 oxide glasses and dense films.", "g_per_cm3": 6.28}, "thermal_conductivity": {"method": "Calculated by the harmonic theory of Allen and Feldman, in r²SCAN+rVV10 without spin, by our plane-wave PAW DFT code. That relaxed the cell's atoms again at its volume, to 0.003 eV/Å, and found its force constants by perturbation theory, at 500 eV and Γ. They were interpolated to 4×4×4 wavevectors, with the long-ranged forces of the Born charges. A mode's diffusivity sums its couplings to the others by the heat flux, and we gave that sum's delta function a Gaussian's standard deviation of 1.1 meV, which is four spacings of the lower half of the modes. The modes have Bose–Einstein statistics, and the structure is frozen at every temperature. Anharmonicity, the long free paths of sound waves, any electrons' heat and a film's interfaces are left out.", "known_error": "It usually reads low, and it failed its check on films. For about 55 bulk oxide glasses at room temperature, it gave a median 0.8 of the measured value, and 0.65 to 1.1 for eight in ten. About a quarter of those were measured as diffusivities, which we multiplied by our own heat capacities. For 19 oxide and nitride films the median was 0.8 too, but that range was 0.5 to 1.6, and it predicted the changes between one laboratory's films no better than assuming none. In–Zn and In–Ga–Zn oxides read 0.45 to 0.75, and no oxide of Hf or Zr could be checked. Other temperatures are nearly unchecked, and the cold values can be much lower still, as Si₃N₄'s was at 100 K.", "at_300_k_w_per_m_k": 0.622, "along_x_y_and_z_at_300_k_w_per_m_k": [0.654, 0.63, 0.582], "by_temperature_w_per_m_k": {"100 K": 0.319, "150 K": 0.427, "200 K": 0.51, "250 K": 0.574, "300 K": 0.622, "400 K": 0.686, "500 K": 0.723, "600 K": 0.747}}, "dielectric_response": {"method": "Perturbation theory in r²SCAN+rVV10 by our DFT code, on a shifted 2×2×2 mesh, with the ions' part from the harmonic modes at Γ. One soft mode can dominate that part in a cell.", "known_error": "These weren't themselves checked against measurements. In 356 oxide cells both constants were a median 2% above those of a method in VASP, whose static constant erred by about 25% against measured oxides. That one was 1.6 to 1.8 times too high for five of nine films with much La or Zr, and only 0.4 to 0.6 of the four highest measured constants, those of Nb₂O₅, SrTa₂O₆, LaLuO₃ and a bismuth borate.", "electronic_dielectric_constant": 3.94, "static_dielectric_constant": 15.4, "mean_born_charges_e": {"Hf": 5.12, "Nb": 5.54, "O": -2.36, "Ta": 5.31}}, "notes_on_the_results": {"remarks": ["1 of the 6 melts showed Bragg peaks at first, and ended amorphous only when cooled again, faster."]}, "run_times": ["r²SCAN+rVV10 relaxation, perturbation theory with a field and Allen–Feldman sums in our DFT code (104 atoms): 969 s on 16 vCPUs (AMD EPYC)."]}